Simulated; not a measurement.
{"formula": "CaSnGe", "space_group": "Cmcm", "property": "electric field gradients and quadrupole couplings", "method": {"name": "r²SCAN", "program": "dft", "known_error": "In our tests on 74 crystals, 83 quadrupole couplings of various elements lay typically 10% from the measured ones, and within 25% four times in five, though small ones can be far off."}, "notes": ["The gradients are for atoms at rest. Vzz is the tensor's principal value of largest size. A coupling is the size of eQVzz/h, for the isotope's tabulated quadrupole moment Q (Stone, IAEA, INDC(NDS)-0833, 2021).", "Spin–orbit coupling is left out, which can move the gradients at and beside Sn. In our tests it moved some heavy elements' by next to nothing, and Bi's in Bi₂Se₃ by over half."], "caution": "Some of these results are doubtful; see the notes after them.", "structure": {"cell": {"a": 4.294, "b": 17.652, "c": 4.037}, "sites": [["Ca", "4c", 0, 0.0935, 0.25], ["Sn", "4c", 0, 0.2834, 0.25], ["Ge", "4c", 0, 0.455, 0.25]], "relaxed_in": "r²SCAN", "starting_structure": "a calculated one from the Alexandria database"}, "values": {"sites": {"Ca": {"Vzz_1e21_V_per_m2": -0.96, "asymmetry": 0.44, "Vzz_axis": "along c", "isotope": "43Ca", "quadrupole_coupling_size_MHz": 0.949, "highest_NQR_line_MHz": 0.199}, "Sn": {"Vzz_1e21_V_per_m2": -2.22, "asymmetry": 0.56}, "Ge": {"Vzz_1e21_V_per_m2": -13.2, "asymmetry": 0.7, "isotope": "73Ge", "quadrupole_coupling_size_MHz": 62.4, "highest_NQR_line_MHz": 9.97}}}, "ground_state": {"method": "r²SCAN", "program": "dft", "energy_above_hull_meV_per_atom": 104, "magnetic_order": "none"}, "notes_on_the_results": {"notes": ["At Sn and Ge, a coarser mesh of k-points may change the gradient by up to a quarter, or by 0.04 × 10²¹ V/m² where it is small."]}, "run_times": {"this_property": ["r²SCAN single point with electric field gradients (6 atoms, 2,500 k-points): 12 s on 16 vCPUs (AMD EPYC).", "r²SCAN single point with electric field gradients (6 atoms, 1,200 k-points): 50 s on 4 vCPUs (Intel Xeon).", "Together these used 6.5 vCPU-minutes."]}}